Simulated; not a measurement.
{"formula": "PbLu2F8", "space_group": "C2/m", "property": "refractive index and optical absorption", "method": {"name": "r²SCAN with spin–orbit coupling, by independent particles, with the shift that would give HSE06's gap without the coupling, and without excitons, local fields or phonons", "program": "dft", "known_error": "In our tests it missed 15 measured gaps of compounds of Tl, Pb or Bi by 0.4 eV on average, mostly too low, and eight refractive indices were 4% too high."}, "notes": ["Each transition is smeared by 0.1 eV, which limits how well an onset is placed.", "r²SCAN puts lutetium's filled 4f level too high, so it may form the valence top here or mix into it, where a real crystal's doesn't.", "In our tests on five halides of Tl or Pb, HSE06's gap with the coupling was 0.4 to 1.0 eV narrower than the measured one.", "The remaining notes are on the crystal's structure and ground state.", "Without spin–orbit coupling, the gap in r²SCAN of a halide of Tl or Pb is typically about 10% too narrow.", "With spin–orbit coupling a gap in r²SCAN is usually too narrow, so it needn't be nearer the real one than the gap without."], "structure": {"cell": {"a": 6.822, "b": 10.165, "c": 4.18, "beta": 100.9}, "sites": [["Pb", "2a", 0, 0, 0], ["Lu", "4h", 0, 0.3223, 0.5], ["F", "4g", 0, 0.254, 0], ["F", "4i", 0.3866, 0, 0.2148], ["F", "8j", 0.1894, 0.138, 0.5708]], "relaxed_in": "r²SCAN", "starting_structure": "a calculated one, made by putting other elements into a structure from the Materials Project or the Crystallography Open Database and relaxing it with the learned potential PET-OMat"}, "values": {"refractive_index_at_long_wavelengths": 1.69, "electronic_permittivity": 2.85, "refractive_index_at_589_nm": 1.7, "refractive_index_at_589_nm_by_polarisation": {"nearly perpendicular to the ab plane": 1.69, "at 9° from a": 1.7, "along b": 1.72}, "birefringence_at_long_wavelengths": 0.022, "birefringence_at_589_nm": 0.023, "abbe_number": 58, "onset_of_direct_absorption_at_1_per_μm_eV": 6.29, "onset_above_band_gap_eV": 0.06, "onset_of_direct_absorption_at_10_per_μm_eV": 6.48, "direct_absorption_at_589_nm_per_μm": 0, "efficiency_of_an_ideal_solar_cell_0.5_μm_thick_by_direct_absorption_percent": 0.0}, "ground_state": {"method": "r²SCAN", "program": "dft", "energy_above_hull_meV_per_atom": 12, "magnetic_order": "none"}, "notes_on_the_results": {"notes": ["Every transition is moved up by 1.19 eV, which without the coupling would make the least direct gap 7.47 eV, as in HSE06. The coupling narrows r²SCAN's least direct gap by 1.21 eV, to 5.07 eV, which the shift makes 6.26 eV. It narrows r²SCAN's band gap by 1.14 eV, and the same change turns the 7.38 eV in HSE06 into 6.23 eV.", "The polarisations' onsets lie close together: their spread, from where one reaches 1 per μm to where all do, is 0.05 eV.", "Up to 13 eV, the mean ε₂, smoothed by 0.1 eV, has 6 peaks, of which the lowest in energy and the most prominent are 0.68 at 6.6 eV, 3.3 at 7.3 eV, 2.6 at 9.2 eV and 3.1 at 9.7 eV.", "Without the coupling, by the same functional and shift, absorption would reach 1 per μm at 7.47 eV, which is 0.09 eV above its band gap of 7.38 eV; the spread between polarisations would be 0.20 eV; the index at 589 nm would be 1.69; the Abbe number would be 65.5; a film's efficiency would be 0.0%.", "HSE06's own gap with the coupling is 6.69 eV, where this spectrum takes 6.23."]}, "run_times": {"this_property": ["r²SCAN single point, 2 runs (11 atoms): 6 s (80 k-points) and 16 s (288 k-points) on 4 vCPUs (AMD EPYC).", "HSE06 single point with band energies (11 atoms, 36 k-points, bands at 6 k-points): 11 s on 16 vCPUs (AMD EPYC).", "r²SCAN+SOC single point with band energies (11 atoms, 80 k-points, with a search for the band edges over many further k-points): 7 s on 16 vCPUs (AMD EPYC).", "r²SCAN+SOC single point with independent-particle optics (11 atoms, 128 k-points, 3,456-point k-mesh for the optics, 208 bands): 9.6 min on 16 vCPUs (AMD EPYC).", "r²SCAN single point with independent-particle optics (11 atoms, 128 k-points, 3,456-point k-mesh for the optics, 104 bands): 99 s on 16 vCPUs (AMD EPYC).", "r²SCAN single point with independent-particle optics (11 atoms, 128 k-points, 104 bands, k·p interpolation between the k-points): 46 s on 4 vCPUs (AMD EPYC).", "Together these used 3.2 vCPU-hours."]}}